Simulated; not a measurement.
{"formula": "SrCl2F2", "space_group": "C2/m", "property": "band gap", "method": {"name": "HSE06, without phonons or spin–orbit coupling, but for the values that name the coupling", "program": "dft"}, "notes": ["Coordinates of k are in the reciprocal axes of the conventional cell."], "structure": {"cell": {"a": 6.932, "b": 3.979, "c": 8.14, "beta": 99.75}, "sites": [["Sr", "2a", 0, 0, 0], ["Cl", "4i", 0.0942, 0, 0.6095], ["F", "4i", 0.3132, 0, 0.8948]], "relaxed_in": "r²SCAN", "starting_structure": "a calculated one from the Alexandria database"}, "values": {"band_gap_eV": 4.5, "gap_type": "indirect", "valence_top_at": "zone-boundary point k = (1, 0, 0)", "conduction_bottom_at": "zone-boundary point k = (0, 0, 0.5)", "least_direct_gap_eV": 4.57, "least_direct_gap_at": "zone-boundary point k = (0, 0, 0.5)", "band_gap_with_spin_orbit_eV": 4.5}, "ground_state": {"method": "r²SCAN", "program": "dft", "energy_above_hull_meV_per_atom": 100, "band_gap_eV": 3.25, "magnetic_order": "none"}, "notes_on_the_results": {"notes": ["Spin–orbit coupling doesn't change the gap in r²SCAN on this structure, and so is taken not to change HSE06's."], "on_the_method": {"known_error": "In our tests on ten ionic halides to which it gave 4 to 6 eV, HSE06 was 1.1 to 2.6 eV narrower than the measured band gap."}}, "run_times": {"this_property": ["HSE06 single point with band energies (5 atoms, 50 k-points, bands at 7 k-points): 11 s on 16 vCPUs (Intel Xeon).", "r²SCAN+SOC single point with band energies (5 atoms, 100 k-points, with a search for the band edges over many further k-points): 10 s on 16 vCPUs (Intel Xeon).", "Together these used 5.6 vCPU-minutes.", "Of these, the runs added for a study of the band edges with spin–orbit coupling (methods run: r²SCAN+SOC) used 2.7 vCPU-minutes.", "A calculation may also rest on runs that weren't added for it."]}}